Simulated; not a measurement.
{"formula": "CaBiGa2O6", "space_group": "R3", "property": "a calculation that gave no result", "of": {"calculation": "magnetocrystalline anisotropy", "settings": {"functional": "r2SCAN", "self-consistent": false}}, "method": {"name": "magnetocrystalline anisotropy, for the crystal as relaxed in r²SCAN", "program": "dft"}, "notes": ["The remaining notes are on the crystal's structure and ground state.", "r²SCAN can choose the wrong magnetic order, or give one to a crystal that really has none."], "caution": "The crystal's structure or ground state is in some doubt; see the notes after the results.", "structure": {"cell": {"a": 5.423, "c": 13.622}, "sites": [["Ca", "3a", 0, 0, 0], ["Bi", "3a", 0, 0, 0.4869], ["Ga", "3a", 0, 0, 0.2669], ["Ga", "3a", 0, 0, 0.7661], ["O", "9b", 0.0076, 0.4095, 0.5276], ["O", "9b", 0.019, 0.5914, 0.0328]], "relaxed_in": "r²SCAN", "starting_structure": "a calculated one from the Alexandria database"}, "ground_state": {"method": "r²SCAN", "program": "dft", "energy_above_hull_meV_per_atom": 77, "magnetic_order": "antiferromagnetic"}, "notes_on_the_results": {"notes": ["The anisotropy is not settled, since the spins' response to spin–orbit coupling could not be solved in second variation. Self-consistent runs, which don't need that response, weren't made.", "The remaining notes are on the crystal's structure and ground state.", "In r²SCAN, a gap as narrow as this crystal's is often half the real one, or less.", "By the formula's charges, its Bi has a partly filled s shell, so in the real crystal those ions may split into two valences, and have no moments. In our tests the lowest forms of BaBiO₃, SrBiO₃ and BiO₂ had two Bi sites and no moments."]}, "run_times": {"this_calculation": ["r²SCAN single point with force-theorem magnetic anisotropy, stopped by an error (20 atoms, 64 k-points, spin-polarised): 52 s on 16 vCPUs (Intel Xeon).", "r²SCAN single point (20 atoms, 64 k-points, spin-polarised): 21 s on 4 vCPUs (Intel Xeon).", "pymatgen, Ewald sums of magnetic dipoles: 1 s on 4 vCPUs (AMD EPYC).", "Together these used 15 vCPU-minutes."]}}